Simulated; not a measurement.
{"formula": "Ni3O4", "space_group": "Cmmm", "property": "a calculation that gave no result", "of": {"calculation": "a search for hops corrected by DFT", "settings": {"ion": "O", "by": "interstitial", "charge": 0, "directions": 1}}, "method": {"name": "a search for hops corrected by DFT, for the crystal as relaxed in r²SCAN+U (U = 2.4 eV on Ni)", "program": "UPET 0.3.1, and the DFT code"}, "notes": ["The remaining notes are on the crystal's structure and ground state.", "In our tests on oxides of divalent Mn or Ni, the gap in r²SCAN with a U was mostly too narrow, by up to 1.8 eV.", "r²SCAN+U can choose the wrong magnetic order, or give one to a crystal that really has none."], "structure": {"cell": {"a": 5.943, "b": 8.2, "c": 2.847}, "sites": [["Ni", "2a", 0, 0, 0], ["Ni", "4f", 0.25, 0.25, 0.5], ["O", "4h", 0.2067, 0, 0.5], ["O", "4i", 0, 0.2271, 0]], "relaxed_in": "r²SCAN+U (U = 2.4 eV on Ni)", "starting_structure": "a calculated one from the Materials Project"}, "ground_state": {"method": "r²SCAN+U", "program": "dft", "energy_above_hull_meV_per_atom": 10, "magnetic_order": "antiferromagnetic"}, "notes_on_the_results": {"notes": ["No barrier is given for interstitial O in a neutral cell, since one candidate hop's saddle wasn't reached or wasn't sought, and the learned potential's rough energy halfway along it, 1.34 eV in this supercell, leaves open that this hop gives a lower path, once 0.57 eV is allowed for that energy's error. The search ran in the learned potential PET-OMat, in a supercell of 56 atoms that repeats every 8.2 Å, with the crystal's lattice held. The supercell is neutral, but its interstitial may pass charge to the crystal's bands, and a real one may be charged. As the potential relaxes it in this supercell, without DFT, the interstitial can rest in several forms. Form A is a pair of O atoms 1.35 Å apart that share one O1 site. Form B, which is 0.09 eV higher, is at (0.39, 0.05, 0.50), with 1 Ni at 1.97 Å and 1 O at 1.33 Å. Form C, which is 0.46 eV higher, is at (0.45, 0.00, 0.20), with 1 O at 1.33 Å. Form D, which is 0.77 eV higher, is at (0.43, 0.17, 0.00), with 2 Ni at 1.93 Å and 1 O at 1.38 Å. In r²SCAN+U, form A is the lowest, and form B is 0.36 eV higher. Energies are counted from the interstitial's lowest form, and the potential's values, in the same supercell, are in brackets. Those values, all of the potential's other figures below and the lengths of the hops come from structures that the potential relaxed and DFT didn't. The interstitial's hop calculated in r²SCAN+U is one from form A to form A, in which 3 atoms move, but not in step, by 1.83, 0.80 and 0.79 Å, with its saddle at 1.95 eV (0.91). The potential's own energies, on structures that it relaxed and DFT didn't, give 0.91 eV in this supercell. Taken as they stand, DFT's give a path along c at 1.95 eV. That figure fails a check, so it may be far off, and doesn't count as a value. For such a defect a potential can be much farther from DFT than for a simple ion in a salt. In the supercell the potential has 0.91 eV for the saddle that limits its own easiest path, and on the same structures, with no atom moved, a second potential, MACE-MPA-0, has 1.11 eV."]}, "run_times": {"this_calculation": ["The learned potential PET-OMat, relaxations and nudged elastic bands for an interstitial's hops, then single points of the smaller cell in MACE-MPA-0 (57 atoms, at least 12 paths, minima and saddles relaxed again with 281 atoms): 3.5 h on 16 vCPUs (AMD EPYC).", "The learned potential PET-OMat, finite-difference Hessian to precondition DFT's steps, 3 runs (57 atoms): 33 to 37 s each on 4 vCPUs (AMD EPYC), summing to 1.8 min.", "r²SCAN+U single point, 8 runs (57 atoms, 1 k-point, spin-polarised): 23 to 40 s each on 4 vCPUs (AMD EPYC), summing to 4.2 min.", "Together these used 56 vCPU-hours."]}}